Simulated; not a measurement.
{"step": "CH3N* → CH2N* + H*", "face": "RuAl(110)", "about": "Part of a network of reactions for the thermal atomic layer deposition of RuAl on itself. The slab was cut from the crystal at rev-vdW-DF2's lattice (a = 2.993 Å), and is 6.3 Å thick, with its lowest 50% of atoms held and Al and Ru outermost. In rev-vdW-DF2 its surface energy is 42% above that of the lowest face that was tried, (100), at chemical potentials midway between those of the film's equilibria with its two neighbouring solids. In rev-vdW-DF2's tests of this slab with Cl, CO and an adatom, a finer k-mesh than the energies' moved an energy of adsorption by up to 0.007 eV (0.4%), a wider cell (where the site was the same) by 0.01 eV (0.6%), and more held layers by 0.05 eV (2.7%), where the percentages are of those energies' mean size. The clean slab has no moment in rev-vdW-DF2, but r²SCAN+rVV10 has a magnetic state that is 1 meV an atom lower, which isn't used.", "method": "Plane-wave PAW DFT in our DFT code. rev-vdW-DF2 made the structures and vibrations, from starts that learned potentials proposed, and r²SCAN+rVV10, optB88-vdW and RPBE are single points on those structures. optB88-vdW is close kin to rev-vdW-DF2, so their agreement shows little, and RPBE has no dispersion, so it binds large fragments too weakly. A star marks what is adsorbed. Each fragment is alone in its cell on a clean face, where a film that grows is crowded and rough. Energies are electronic, with no zero-point energy unless they say so. The slab is Al32Ru32, with its lowest 32 atoms held, in a cell of 1.01 nm² by 22.5 Å, with a dipole correction. Its k-mesh is 2×2 shifted for structures and 3×3 for energies, which are extrapolated from a Gaussian smearing of 0.2 eV. Each energy had a search for lower electronic states. rev-vdW-DF2's also tested for a magnet, and the other methods have spin only where it found one. Wavenumbers are with the slab held still, so by the reduced mass the stretch of a bond to one of its atoms is too low, by up to about half where that atom is much the lighter. Reactants and products are each at their lowest found, and apart, from runs that aren't among those timed here. Atoms count as bonded within 1.22 times the sum of their covalent radii plus 0.1 Å, and hollows of different stacking aren't told apart.", "search": "The learned potential PET-MAD began 18 scans and 40 guesses with the bonds half made, and refined the lowest, which it also tried at 24 other places. Another learned potential climbed from 32 copies of the lowest tops. DFT tried 1 of the lowest paths, and a lower one may exist. Moves between sites and conformers are taken to be faster than the step. One calculator jumped between all these structures, which is the likely cause of any warning on its trajectory's energy.", "known_errors": ["Against 15 barriers of small molecules on Ru, Rh, Ir and NiAl, derived from measurements (three are those of functionals that match molecular beams, one of them RPBE), the mean absolute error was 0.41 eV (46% of the mean size) in rev-vdW-DF2, 0.50 (55%) in r²SCAN+rVV10, 0.35 (39%) in optB88-vdW and 0.16 (18%) in RPBE. On average rev-vdW-DF2 put the 7 from the gas 0.56 eV (77%) too low, the 5 splittings on the surface 0.29 eV (31%) too low and the 3 recombinations 0.28 eV (22%) too high. In rev-vdW-DF2, 29 differences between them of over 0.2 eV (0.87 on average) were 58% off, and 86% had the right sign. So rev-vdW-DF2 missed our pass mark (0.2 eV and 25%, with differences under 50% off and 85% right in sign). RPBE met it. Trends between faces are barely tested. No measured case had a halogen, a precursor or a large ligand, or was on Mo or a silicide.", "A random 162 steps were searched again on PET-MAD alone, about three times as hard and from another seed. In rev-vdW-DF2 its top was over 0.1 eV lower (about 14% of a typical barrier) in 24, and that much higher in 11. Only 10 of the lower ones were converged saddles that lead to the products, and those were at most 0.5 eV lower.", "As a test of the program alone, VASP made r²SCAN+rVV10 single points on the same structures for 1099 steps of smaller fragments without spin. Its barriers differed from our DFT code's by a mean 0.004 eV (0.6% of their mean size), and by at most 0.03."], "outcome": "The top is a saddle that was converged on DFT's forces, with a negative curvature along its mode. DFT relaxations from its two sides gave the structures before and after it. Those could stop at 0.05 eV/Å, so either may be a shelf and no true minimum.", "top_above_the_reactants_eV": {"rev-vdW-DF2": 0.32, "r²SCAN+rVV10": 0.29, "optB88-vdW": 0.4, "RPBE": 0.42, "range": "0.13 eV, 36% of their mean size (0.11 eV without RPBE)"}, "reaction_energy_eV": {"rev-vdW-DF2": -0.25, "r²SCAN+rVV10": -0.32, "optB88-vdW": -0.17, "RPBE": -0.12, "range": "0.20 eV, 93% of their mean size (0.15 eV without RPBE)", "signs": "agree"}, "rates": {"about": "By transition-state theory, at kT/h over the highest in free energy of the top and the two sides, with no tunnelling, diffusion or count of equivalent paths. Where two fragments meet, a constant is per site, and is to be multiplied by both coverages. The adsorbate's atoms vibrate harmonically on a rigid slab, with imaginary modes and those under 50 cm⁻¹ raised to that, which understates the entropy of what is loosely bound.", "°C": [200, 300, 400], "forward": {"rev-vdW-DF2_zero_point_change_to_the_top_eV": -0.13, "rev-vdW-DF2_prefactor_over_the_top_at_300_°C_per_s": "1.9e+12", "log10_rate_constant_per_s": {"rev-vdW-DF2": [10.2, 10.6, 10.9], "r²SCAN+rVV10": [10.5, 10.9, 11.1], "optB88-vdW": [9.3, 9.8, 10.2], "RPBE": [9.1, 9.7, 10.1], "range": [1.4, 1.2, 1.0], "range_without_RPBE": [1.2, 1.1, 0.9]}}, "backward": {"rev-vdW-DF2_zero_point_change_to_the_top_eV": 0.0, "rev-vdW-DF2_prefactor_over_the_top_at_300_°C_per_s": "9.3e+12", "log10_rate_constant_per_s": {"rev-vdW-DF2": [6.9, 8.0, 8.7], "r²SCAN+rVV10": [6.5, 7.7, 8.5], "optB88-vdW": [6.8, 7.9, 8.7], "RPBE": [7.1, 8.2, 8.9], "range": [0.6, 0.5, 0.4], "range_without_RPBE": [0.4, 0.3, 0.2]}}}, "in_rev-vdW-DF2": {"apart": {"CH3N*": "N to 1 Al and 2 Ru", "CH2N*": "C to 1 Ru; N to 1 Al and 2 Ru", "H*": "H to 2 Ru"}, "along_the_path": {"before": {"eV_against_the_top_on_the_structures_mesh": -0.32, "parting_C1–H3_Å": 1.1, "bonded": "N to 1 Al and 2 Ru"}, "top": {"eV_against_the_top_on_the_structures_mesh": 0.0, "parting_C1–H3_Å": 1.56, "bonded": "C to 1 Ru; H to 1 Ru; N to 1 Al and 2 Ru"}, "after": {"eV_against_the_top_on_the_structures_mesh": -0.55, "parting_C1–H3_Å": 2.67, "bonded": "C to 1 Ru; H to 2 Ru; N to 1 Al and 2 Ru"}}, "at_the_top": {"bonds_to_the_slab_Å": {"C1–Ru(s)": [2.25], "H3–Ru(s)": [1.68], "N5–Al(s)": [1.88], "N5–Ru(s)": [2.04, 2.11]}, "own_bonds_Å": {"C1–H2": 1.1, "C1–H4": 1.1, "C1–N5": 1.38}, "bader_charge_e": -0.94, "bader_charges_e": {"C1": 0.36, "H2": 0.05, "H3": -0.07, "H4": 0.05, "N5": -1.35}, "work_function_eV": {"clean": 4.91, "with_it": 4.5}, "d_band_centre_of_the_bonded_atoms_when_clean_eV": -0.83, "largest_move_of_a_slab_atom_Å": 0.21, "wavenumbers_cm-1": "772i 184 282 315 413 460 503 896 1103 1135 1208 1441 1812 2962 3039", "structure_Å": "C1 0.00 0.00 2.19; H2 0.94 -0.14 2.73; H3 -0.06 -1.47 1.67; H4 -0.90 -0.05 2.82; N5 -0.01 0.96 1.19; Ru(s) -0.18 -0.85 0.11; Al(s) -1.27 1.73 0.03; Ru(s) 1.55 1.58 0.03"}}, "run_times": ["a search for a fragment's poses with the learned potential PET-MAD (69 atoms): 114 s on 16 vCPUs (AMD EPYC).", "a search for a step's saddles with the learned potential PET-MAD (69 atoms): 269 s on 16 vCPUs (AMD EPYC).", "rev-vdW-DF2 search for a saddle and its ends in our DFT code, with the learned potential PET-MAD choosing the steps (69 atoms): 710 s on 16 vCPUs (Intel Xeon).", "rev-vdW-DF2 relaxation of a slab in our DFT code (64 atoms): 22 s on 16 vCPUs (AMD EPYC).", "rev-vdW-DF2 single point on a slab in our DFT code, with a search for lower electronic states, 3 runs (64 to 69 atoms): 40 to 566 s each on 16 vCPUs (Intel Xeon).", "r²SCAN+rVV10 single point on a slab in our DFT code, with a search for lower electronic states, 2 runs (64 to 69 atoms): 60 to 140 s each on 16 vCPUs (AMD EPYC).", "optB88-vdW single point on a slab in our DFT code, with a search for lower electronic states, 2 runs (64 to 69 atoms): 37 to 61 s each on 16 vCPUs (AMD EPYC, Intel Xeon).", "RPBE single point on a slab in our DFT code, with a search for lower electronic states, 2 runs (64 to 69 atoms): 22 to 45 s each on 16 vCPUs (Intel Xeon).", "searches for saddles and their ends with a learned potential, and not DFT (69 atoms): 6 s on one shared H100.", "rev-vdW-DF2 force constants of an adsorbate by finite differences in our DFT code (69 atoms): 646 s on 16 vCPUs (Intel Xeon)."]}